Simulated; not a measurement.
{"formula": "WMoTe3Se", "space_group": "P3m1", "property": "electric field gradients and quadrupole couplings", "method": {"name": "r²SCAN+rVV10", "program": "dft", "known_error": "In our tests on 74 crystals, 83 quadrupole couplings of various elements lay typically 10% from the measured ones, and within 25% four times in five, though small ones can be far off."}, "notes": ["The gradients are for atoms at rest. Vzz is the tensor's principal value of largest size. A coupling is the size of eQVzz/h, for the isotope's tabulated quadrupole moment Q (Stone, IAEA, INDC(NDS)-0833, 2021). A site's number counts its element's sites in the structure's order.", "Spin–orbit coupling is left out, which can move the gradients at and beside W and Te. In our tests it moved some heavy elements' by next to nothing, and Bi's in Bi₂Se₃ by over half.", "We haven't compared a gradient at W1 and W2 with measurement, so the known error doesn't cover it.", "The remaining notes are on the crystal's structure and ground state.", "With spin–orbit coupling a gap in r²SCAN+rVV10 is usually too narrow, so it needn't be nearer the real one than the gap without."], "caution": "The crystal's structure or ground state is in some doubt; see the notes after the results.", "structure": {"cell": {"a": 3.478, "c": 27.858}, "sites": [["W", "1a", 0, 0, 0], ["W", "1b", "1/3", "2/3", 0.2573], ["Mo", "1a", 0, 0, 0.5001], ["Mo", "1b", "1/3", "2/3", 0.7429], ["Te", "1a", 0, 0, 0.1918], ["Te", "1a", 0, 0, 0.3227], ["Te", "1a", 0, 0, 0.6777], ["Te", "1a", 0, 0, 0.8082], ["Te", "1b", "1/3", "2/3", 0.0655], ["Te", "1b", "1/3", "2/3", 0.9345], ["Se", "1b", "1/3", "2/3", 0.4425], ["Se", "1b", "1/3", "2/3", 0.5577]], "relaxed_in": "r²SCAN+rVV10", "starting_structure": "a calculated one from the Alexandria database"}, "values": {"sites": {"W1": {"Vzz_1e21_V_per_m2": -17.4, "asymmetry": 0.0}, "W2": {"Vzz_1e21_V_per_m2": -17.4, "asymmetry": 0.0}, "Mo1": {"Vzz_1e21_V_per_m2": -9.21, "asymmetry": 0.0, "Vzz_axis": "along c", "isotope": "95Mo", "quadrupole_coupling_size_MHz": 4.9, "highest_NQR_line_MHz": 1.47}, "Mo2": {"Vzz_1e21_V_per_m2": -5.91, "asymmetry": 0.0, "Vzz_axis": "along c", "isotope": "95Mo", "quadrupole_coupling_size_MHz": 3.14, "highest_NQR_line_MHz": 0.943}, "Te1": {"Vzz_1e21_V_per_m2": -15.9, "asymmetry": 0.0}, "Te2": {"Vzz_1e21_V_per_m2": -16.1, "asymmetry": 0.0}, "Te3": {"Vzz_1e21_V_per_m2": -19.7, "asymmetry": 0.0}, "Te4": {"Vzz_1e21_V_per_m2": -19.5, "asymmetry": 0.0}, "Te5": {"Vzz_1e21_V_per_m2": -16.0, "asymmetry": 0.0}, "Te6": {"Vzz_1e21_V_per_m2": -15.9, "asymmetry": 0.0}, "Se1": {"Vzz_1e21_V_per_m2": -11.4, "asymmetry": 0.0}, "Se2": {"Vzz_1e21_V_per_m2": -11.4, "asymmetry": 0.0}}}, "ground_state": {"method": "r²SCAN+rVV10", "program": "dft", "energy_above_hull_meV_per_atom": 51, "magnetic_order": "none"}, "notes_on_the_results": {"notes": ["By Löwdin's projections, Mo1's d orbitals hold 5.17 electrons, and dxy + dx²−y² − (dxz + dyz)/2 − dz² is −0.05, with z along the axis of Vzz; Mo2's d orbitals hold 5.48 electrons, and dxy + dx²−y² − (dxz + dyz)/2 − dz² is +0.02, with z along the axis of Vzz. These counts move charge from anions to cations, so they compare only between sites with like neighbours, and to about 0.03 electron. A positive imbalance makes Vzz more positive, but uneven p orbitals, which aren't counted, often outweigh it.", "The remaining notes are on the crystal's structure and ground state.", "In r²SCAN+rVV10, a gap as narrow as this crystal's is often half the real one, or less."]}, "run_times": {"this_property": ["r²SCAN+rVV10 single point with electric field gradients (12 atoms, 144 k-points): 40 s on 4 vCPUs (Intel Xeon).", "r²SCAN+rVV10 single point (12 atoms, 144 k-points): 49 s on 4 vCPUs (Intel Xeon).", "Together these used 5.9 vCPU-minutes."]}}